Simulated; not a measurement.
{"formula": "Mn4Al3", "space_group": "C2/m", "property": "shifts of the vibrations at Γ with pressure", "method": {"name": "harmonic modes at Γ, from force constants by displacements in r²SCAN, in cells with 2% less and more volume, with the shape and atoms relaxed, in the same magnetic order", "program": "The DFT code, with our own scripts for the modes and their slopes", "known_error": "In our only test on a metal, Sb, the slope was nearly twice the measured one, while in 14 insulators without moments, half of 62 measured slopes, all under 10 cm⁻¹ per GPa, were met within 0.4."}, "notes": ["A Grüneisen parameter is −d ln ν/d ln V, and a slope is that times the frequency over the bulk modulus, both at zero pressure and 0 K.", "In our tests, two codes' Grüneisen parameters differed by up to 0.15 for lines above 170 cm⁻¹, and mostly by up to 0.4 for those from 90 to 150, and none under 90 was compared. For a line near 90 cm⁻¹ that pressure softens fast, they were −5.9 and −4.4.", "In our tests on 20 non-magnetic metals in r²SCAN, 1.5 times the k-points along each axis changed the highest line's Grüneisen parameter by 3% or less in 18, and by 10 and 14% in the other two.", "The cell's angles change too, so the axes' changes needn't add up to the volume's.", "The k-points can move a metal's low modes far: in our tests a denser mesh raised one by half in one metal, and made a large imaginary one real in another.", "The remaining notes are on the crystal's structure and ground state.", "r²SCAN can give a metal moments that are too large, or that the real one lacks, and can choose the wrong order.", "r²SCAN's large moments on Mn made several metals' volumes over 5% too large in our tests."], "caution": "Some of these results are doubtful; see the notes after them.", "structure": {"cell": {"a": 18.981, "b": 3.792, "c": 2.825, "beta": 96.34}, "sites": [["Mn", "4i", 0.1417, 0, 0.1849], ["Mn", "4i", 0.4297, 0, 0.4203], ["Al", "2a", 0, 0, 0], ["Al", "4i", 0.2884, 0, 0.2675]], "relaxed_in": "r²SCAN", "starting_structure": "a calculated one from the Alexandria database"}, "values": {"highest_mode_slope_cm-1_per_GPa": 5.4, "highest_mode_gruneisen_parameter": 1.2, "least_gruneisen_parameter_of_modes_from_50_cm-1": -0.4, "modes": [{"frequency_cm-1": 98, "symmetry": "Ag", "allowed_in": "Raman", "gruneisen_parameter": 1.8, "slope_cm-1_per_GPa": 2.5, "kinetic_energy_and_motion": "Mn 93%"}, {"frequency_cm-1": 102, "symmetry": "Bu", "allowed_in": "infrared", "gruneisen_parameter": -0.4, "slope_cm-1_per_GPa": -0.5, "kinetic_energy_and_motion": "Al 54%, Mn 46%"}, {"frequency_cm-1": 140, "symmetry": "Bg", "allowed_in": "Raman", "gruneisen_parameter": 1.5, "slope_cm-1_per_GPa": 2.9, "kinetic_energy_and_motion": "Mn 95%"}, {"frequency_cm-1": 143, "symmetry": "Au", "allowed_in": "infrared", "gruneisen_parameter": 0.8, "slope_cm-1_per_GPa": 1.7, "kinetic_energy_and_motion": "Mn 56%, Al 44%"}, {"frequency_cm-1": 166, "symmetry": "Ag", "allowed_in": "Raman", "gruneisen_parameter": 1.4, "slope_cm-1_per_GPa": 3.2, "kinetic_energy_and_motion": "Mn 84%, Al 16%"}, {"frequency_cm-1": 174, "symmetry": "Ag", "allowed_in": "Raman", "gruneisen_parameter": 0.76, "slope_cm-1_per_GPa": 1.8, "kinetic_energy_and_motion": "Mn 96%"}, {"frequency_cm-1": 189, "symmetry": "Bu", "allowed_in": "infrared", "gruneisen_parameter": 1.56, "slope_cm-1_per_GPa": 4.0, "kinetic_energy_and_motion": "Al 52%, Mn 48%"}, {"frequency_cm-1": 205, "symmetry": "Bu", "allowed_in": "infrared", "gruneisen_parameter": 1.03, "slope_cm-1_per_GPa": 2.9, "kinetic_energy_and_motion": "Mn 90%"}, {"frequency_cm-1": 215, "symmetry": "Bg", "allowed_in": "Raman", "gruneisen_parameter": 1.48, "slope_cm-1_per_GPa": 4.4, "kinetic_energy_and_motion": "Mn 96%"}, {"frequency_cm-1": 226, "symmetry": "Ag", "allowed_in": "Raman", "gruneisen_parameter": 1.42, "slope_cm-1_per_GPa": 4.4, "kinetic_energy_and_motion": "Mn 89%"}, {"frequency_cm-1": 238, "symmetry": "Bu", "allowed_in": "infrared", "gruneisen_parameter": 0.69, "slope_cm-1_per_GPa": 2.2, "kinetic_energy_and_motion": "Al 82%, Mn 18%"}, {"frequency_cm-1": 239, "symmetry": "Ag", "allowed_in": "Raman", "gruneisen_parameter": 2.0, "slope_cm-1_per_GPa": 6.6, "kinetic_energy_and_motion": "Al 67%, Mn 33%"}, {"frequency_cm-1": 246, "symmetry": "Bu", "allowed_in": "infrared", "gruneisen_parameter": 1.59, "slope_cm-1_per_GPa": 5.4, "kinetic_energy_and_motion": "Al 66%, Mn 34%"}, {"frequency_cm-1": 252, "symmetry": "Au", "allowed_in": "infrared", "gruneisen_parameter": 1.57, "slope_cm-1_per_GPa": 5.4, "kinetic_energy_and_motion": "Al 56%, Mn 44%"}, {"frequency_cm-1": 308, "symmetry": "Bu", "allowed_in": "infrared", "gruneisen_parameter": 1.2, "slope_cm-1_per_GPa": 5.1, "kinetic_energy_and_motion": "Al 80%, Mn 20%"}, {"frequency_cm-1": 319, "symmetry": "Au", "allowed_in": "infrared", "gruneisen_parameter": 1.37, "slope_cm-1_per_GPa": 6.0, "kinetic_energy_and_motion": "Al 73%, Mn 27%"}, {"frequency_cm-1": 328, "symmetry": "Bg", "allowed_in": "Raman", "gruneisen_parameter": 1.59, "slope_cm-1_per_GPa": 7.1, "kinetic_energy_and_motion": "Al 91%"}, {"frequency_cm-1": 329, "symmetry": "Ag", "allowed_in": "Raman", "gruneisen_parameter": 1.2, "slope_cm-1_per_GPa": 5.4, "kinetic_energy_and_motion": "Al 95%"}], "bulk_modulus_GPa": 73, "percent_change_of_axes_for_1_percent_of_volume": {"a": 0.21, "b": 0.54, "c": 0.25}}, "ground_state": {"method": "r²SCAN", "program": "dft", "energy_above_hull_meV_per_atom": 112, "magnetic_order": "antiferromagnetic"}, "notes_on_the_results": {"notes": ["If it's really a metal, free electrons largely hide the infrared lines.", "A separate calculation of its harmonic spectrum, by frozen waves, found no imaginary mode at its own wavevectors.", "The remaining notes are on the crystal's structure and ground state.", "The crystal's relaxation began in space group I4/mmm with 7 atoms in the primitive cell, and didn't keep that symmetry."]}, "run_times": {"this_property": ["r²SCAN relaxation in a fixed cell, 9 runs (14 atoms, 480 k-points, spin-polarised): from 22 s (1 step) to 59 s (4 steps) on 16 vCPUs (AMD EPYC), summing to 5.3 min.", "r²SCAN finite-difference Γ-point phonons with their ground state, 3 runs (14 atoms, 480 k-points, spin-polarised): 41 to 75 min each on 16 vCPUs (Intel Xeon), summing to 3.0 h.", "Together these used 50 vCPU-hours."]}}